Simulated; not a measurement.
{"formula": "La3AuO6", "space_group": "P2/m", "property": "Seebeck coefficient against doping and temperature", "of": {"carriers": "electrons"}, "method": {"name": "Boltzmann equation at a constant relaxation time, on r²SCAN's bands with spin–orbit coupling", "program": "The DFT code and BoltzTraP2 26.3.1", "known_error": "In our only tests with gaps over 1 eV in r²SCAN, on three oxides and TiCoSb, whose gaps reach 2.2 eV, it fell short of all 14 measured coefficients, typically by a third."}, "notes": ["BoltzTraP2 interpolated the bands from 197 k-points that symmetry leaves distinct, and misses further points near the edges by about 1 meV.", "Each mass is that of one parabolic band with as many electrons and the same conductivity or Seebeck coefficient.", "The values without an axis are for grains of all orientations side by side. In so low a symmetry the axes are the conductivity's principal ones, which are found anew at each doping and temperature.", "While one sign of carrier conducts, the coefficient depends on how the relaxation time changes with energy, and not on its length. The second set of values has scattering in proportion to the density of states, which in doped crystals missed measurements by more, nearly always falling short, and sometimes had the wrong sign.", "The highest power factor is sought among the dopings of 10¹⁷ to 10²¹ per cm³ that give the coefficient the carriers' own sign, and leave the Fermi level within 0.5 eV of the gap.", "Doping only moves the Fermi level in the static crystal's bands, which is crude at 10²¹ per cm³. Phonon drag and polarons are left out, and whether the crystal can be so doped or so heated isn't calculated.", "The remaining notes are on the crystal's structure and ground state.", "In our tests on compounds of Rh, Ir, Pd, Pt or Au with oxygen or a halogen, the gap in r²SCAN was typically 30 to 50% narrower than HSE06's, which may itself be too wide."], "values": {"net_doping_per_cm3": [1e+18, 1e+19, 1e+20, 1e+21], "seebeck_coefficient_microvolt_per_K": {"300 K": [-566, -369, -183, -52], "600 K": [-657, -459, -265, -94], "900 K": [-704, -506, -309, -123]}, "seebeck_coefficient_with_scattering_by_density_of_states_microvolt_per_K": {"300 K": [-508, -312, -133, -39], "600 K": [-604, -406, -215, -68], "900 K": [-657, -459, -264, -91]}, "seebeck_coefficient_by_axis_microvolt_per_K": {"best conducting": {"300 K": [-570, -373, -188, -56], "600 K": [-665, -467, -272, -99], "900 K": [-712, -513, -316, -130]}, "second": {"300 K": [-558, -361, -175, -50], "600 K": [-648, -450, -257, -89], "900 K": [-695, -496, -300, -114]}, "third": {"300 K": [-559, -362, -172, -20], "600 K": [-630, -432, -235, -51], "900 K": [-665, -467, -269, -78]}}, "conductivity_over_relaxation_time_1e18_per_ohm_m_s": {"300 K": [0.02, 0.2, 1.9, 16], "600 K": [0.018, 0.18, 1.7, 15], "900 K": [0.016, 0.16, 1.6, 14]}, "conductivity_over_relaxation_time_by_axis_1e18_per_ohm_m_s": {"best conducting": {"300 K": [0.037, 0.37, 3.6, 34], "600 K": [0.035, 0.35, 3.5, 32], "900 K": [0.033, 0.33, 3.3, 30]}, "second": {"300 K": [0.016, 0.16, 1.5, 11], "600 K": [0.013, 0.13, 1.3, 11], "900 K": [0.012, 0.12, 1.1, 9.6]}, "third": {"300 K": [0.0062, 0.061, 0.59, 3.1], "600 K": [0.0049, 0.049, 0.47, 2.8], "900 K": [0.0038, 0.038, 0.36, 2.4]}}, "fermi_level_above_the_conduction_band_bottom_eV": {"300 K": [-0.11, -0.04, 0.03, 0.18], "600 K": [-0.27, -0.15, -0.02, 0.17], "900 K": [-0.45, -0.28, -0.09, 0.15]}, "conductivity_mass_in_electron_masses": {"300 K": [1.4, 1.4, 1.5, 1.8], "600 K": [1.6, 1.6, 1.6, 1.9], "900 K": [1.7, 1.7, 1.8, 2.0]}, "seebeck_mass_in_electron_masses": {"300 K": [1.8, 1.8, 1.8, 1.8], "600 K": [1.8, 1.8, 1.8, 1.7], "900 K": [1.7, 1.7, 1.7, 1.6]}, "highest_power_factor_over_relaxation_time_1e10_W_per_m_K2_s": {"300 K": 6.9, "600 K": 16, "900 K": 24}, "doping_at_that_power_factor_per_cm3": {"300 K": 2e+20, "600 K": 4e+20, "900 K": 5e+20}, "seebeck_coefficient_at_that_power_factor_microvolt_per_K": {"300 K": -129, "600 K": -155, "900 K": -170}, "gap_of_these_bands_eV": 2.16}, "structure": {"cell": {"a": 3.993, "b": 5.75, "c": 6.979, "beta": 104.16}, "sites": [["La", "1a", 0, 0, 0], ["La", "2n", 0.3859, 0.5, 0.726], ["Au", "1c", 0, 0, 0.5], ["O", "2j", 0.5, 0.2537, 0], ["O", "4o", 0.1378, 0.2494, 0.3336]], "relaxed_in": "r²SCAN", "starting_structure": "a guess, made by putting other elements into another crystal's structure, and relaxing or resizing it with learned potentials"}, "ground_state": {"method": "r²SCAN", "program": "dft", "energy_above_hull_meV_per_atom": 0, "magnetic_order": "none"}, "notes_on_the_results": {"notes": ["The bands have a gap of 2.16 eV, against a gap of 2.19 eV without spin–orbit coupling. r²SCAN puts empty f bands too low and filled ones too high, so these results would be unreliable if the narrow f bands of La lay near a band edge, which this calculation doesn't tell.", "Within 0.3 eV of their bottom, the conduction bands have minima at the zone-boundary point k = (0, 0.5, 0.5) (one valley). Here k is in the reciprocal axes of the conventional cell. Valleys with a barrier of under 15 meV between them count as one."]}, "run_times": {"this_property": ["r²SCAN+SOC single point with band energies, 2 runs (10 atoms, 60 k-points): 13 s (bands at 86 k-points) and 15 s (bands at 143 k-points) on 16 vCPUs (AMD EPYC).", "BoltzTraP2, band interpolation and Boltzmann transport (10 atoms, 8 bands, 197 irreducible k-points): 4 s on 4 vCPUs (Intel Xeon).", "BoltzTraP2, band interpolation and search for valleys (10 atoms, 8 bands, 197 irreducible k-points): 2 s on 4 vCPUs (AMD EPYC).", "Together these used 7.9 vCPU-minutes."]}}